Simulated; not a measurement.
{"step": "SiF4* → SiF3* + F*", "face": "δ-Ni₂Si(100)", "about": "Part of a network of reactions for the thermal atomic layer deposition of Ni2Si on itself. The slab was cut from the crystal at rev-vdW-DF2's lattice (a = 5.016, b = 3.715, c = 7.040 Å), and is 6.9 Å thick, with its lowest 44% of atoms held and Ni outermost. In rev-vdW-DF2 it had the lowest surface energy, by only 1 to 3%, of 57 endings of 9 low-index faces that aren't polar, each in its smallest cell, at chemical potentials midway between those of the film's equilibria with its two neighbouring solids. In rev-vdW-DF2's tests of this slab with Cl, CO and an adatom, a finer k-mesh than the energies' moved an energy of adsorption by up to 0.007 eV (0.5%), a wider cell (where the site was the same) by 0.009 eV (0.7%), and more held layers by 0.07 eV (5.0%), where the percentages are of those energies' mean size. The film is taken to be this form of the crystal, though it may grow in another, or be amorphous.", "method": "Plane-wave PAW DFT in our DFT code. rev-vdW-DF2 made the structures and vibrations, from starts that learned potentials proposed, and r²SCAN+rVV10, optB88-vdW and RPBE are single points on those structures. optB88-vdW is close kin to rev-vdW-DF2, so their agreement shows little, and RPBE has no dispersion, so it binds large fragments too weakly. A star marks what is adsorbed. Each fragment is alone in its cell on a clean face, where a film that grows is crowded and rough. Energies are electronic, with no zero-point energy unless they say so. The slab is Ni48Si24, with its lowest 32 atoms held, in a cell of 1.05 nm² by 25 Å, with a dipole correction. Its k-mesh is 2×2 shifted for structures and 3×3 for energies, which are extrapolated from a Gaussian smearing of 0.2 eV. Each energy had a search for lower electronic states. rev-vdW-DF2's also tested for a magnet, and the other methods have spin only where it found one. Wavenumbers are with the slab held still, so by the reduced mass the stretch of a bond to one of its atoms is too low, by up to about half where that atom is much the lighter. Reactants and products are each at their lowest found, and apart, from runs that aren't among those timed here. For a metal complex that any cycle doses, a whole silane, H2, O2, O3 and N2O, that is only among the forms in which it lands from the gas. Free molecules and solids were relaxed in rev-vdW-DF2 too, in cells and meshes of their own, and each method has one cutoff for them and the slab. Atoms count as bonded within 1.22 times the sum of their covalent radii plus 0.1 Å, and hollows of different stacking aren't told apart.", "search": "The learned potential PET-MAD began 18 scans and 40 guesses with the bonds half made, and refined the lowest, which it also tried at 24 other places. Another learned potential climbed from 32 copies of the lowest tops. DFT tried 3 of the lowest paths, and a lower one may exist. Moves between sites and conformers are taken to be faster than the step. One calculator jumped between all these structures, which is the likely cause of any warning on its trajectory's energy.", "known_errors": ["Against 15 barriers of small molecules on Ru, Rh, Ir and NiAl, derived from measurements (three are those of functionals that match molecular beams, one of them RPBE), the mean absolute error was 0.41 eV (46% of the mean size) in rev-vdW-DF2, 0.50 (55%) in r²SCAN+rVV10, 0.35 (39%) in optB88-vdW and 0.16 (18%) in RPBE. On average rev-vdW-DF2 put the 7 from the gas 0.56 eV (77%) too low, the 5 splittings on the surface 0.29 eV (31%) too low and the 3 recombinations 0.28 eV (22%) too high. In rev-vdW-DF2, 29 differences between them of over 0.2 eV (0.87 on average) were 58% off, and 86% had the right sign. So rev-vdW-DF2 missed our pass mark (0.2 eV and 25%, with differences under 50% off and 85% right in sign). RPBE met it. Trends between faces are barely tested. No measured case had a halogen, a precursor or a large ligand, or was on Mo or a silicide.", "A random 162 steps were searched again on PET-MAD alone, about three times as hard and from another seed. In rev-vdW-DF2 its top was over 0.1 eV lower (about 14% of a typical barrier) in 24, and that much higher in 11. Only 10 of the lower ones were converged saddles that lead to the products, and those were at most 0.5 eV lower.", "As a test of the program alone, VASP made r²SCAN+rVV10 single points on the same structures for 1099 steps of smaller fragments without spin. Its barriers differed from our DFT code's by a mean 0.004 eV (0.6% of their mean size), and by at most 0.03."], "outcome": "The top is a saddle that was converged on DFT's forces, with a negative curvature along its mode. DFT relaxations from its two sides gave the structures before and after it. Those could stop at 0.05 eV/Å, so either may be a shelf and no true minimum.", "top_above_the_reactants_eV": {"rev-vdW-DF2": 0.87, "r²SCAN+rVV10": 0.9, "optB88-vdW": 0.93, "RPBE": 1.12, "range": "0.25 eV, 26% of their mean size (0.06 eV without RPBE)"}, "top_above_the_free_molecule_eV": {"rev-vdW-DF2": 0.61, "r²SCAN+rVV10": 0.5, "optB88-vdW": 0.59, "RPBE": 1.24, "range": "0.74 eV, 101% of their mean size (0.11 eV without RPBE)", "signs": "agree"}, "reaction_energy_eV": {"rev-vdW-DF2": -0.18, "r²SCAN+rVV10": -0.15, "optB88-vdW": -0.16, "RPBE": 0.05, "range": "0.23 eV, 170% of their mean size (0.03 eV without RPBE)", "signs": "differ, but only by RPBE's"}, "rates": {"about": "By transition-state theory, at kT/h over the highest in free energy of the top and the two sides, with no tunnelling, diffusion or count of equivalent paths. Where two fragments meet, a constant is per site, and is to be multiplied by both coverages. The adsorbate's atoms vibrate harmonically on a rigid slab, with imaginary modes and those under 50 cm⁻¹ raised to that, which understates the entropy of what is loosely bound.", "°C": [200, 300, 400], "forward": {"rev-vdW-DF2_zero_point_change_to_the_top_eV": -0.04, "rev-vdW-DF2_prefactor_over_the_top_at_300_°C_per_s": "4.5e+11", "log10_rate_constant_per_s": {"rev-vdW-DF2": [2.8, 4.4, 5.5], "r²SCAN+rVV10": [2.5, 4.1, 5.3], "optB88-vdW": [2.2, 3.9, 5.1], "RPBE": [0.2, 2.2, 3.6], "range": [2.6, 2.2, 1.9], "range_without_RPBE": [0.6, 0.5, 0.4]}}, "backward": {"rev-vdW-DF2_zero_point_change_to_the_top_eV": 0.0, "rev-vdW-DF2_prefactor_over_the_top_at_300_°C_per_s": "2.7e+12", "log10_rate_constant_per_s": {"rev-vdW-DF2": [1.3, 3.2, 4.6], "r²SCAN+rVV10": [1.2, 3.2, 4.5], "optB88-vdW": [0.9, 2.9, 4.3], "RPBE": [1.1, 3.1, 4.5], "range": [0.4, 0.3, 0.3], "range_without_RPBE": [0.4, 0.3, 0.3]}}, "from_the_gas": {"about": "Of an ideal gas that is trapped at every collision, and then either leaves or takes this step, on 15 sites a nm².", "collisions_per_site_and_s_at_10_Pa": [7900.0, 7200.0, 6600.0], "log10_chance_per_collision": {"rev-vdW-DF2": [-9.8, -8.5, -7.6], "r²SCAN+rVV10": [-8.6, -7.5, -6.7], "optB88-vdW": [-9.6, -8.3, -7.4], "RPBE": [-16.5, -14.0, -12.3], "range": [7.9, 6.5, 5.6], "range_without_RPBE": [1.2, 1.0, 0.9]}}}, "in_rev-vdW-DF2": {"apart": {"SiF4*": "no bond to the slab", "F*": "F to 1 Si", "SiF3*": "Si to 1 Ni; F to 1 Ni"}, "along_the_path": {"before": {"eV_against_the_top_on_the_structures_mesh": -0.79, "parting_Si2–F3_Å": 1.57, "bonded": "no bond to the slab"}, "top": {"eV_against_the_top_on_the_structures_mesh": 0.0, "parting_Si2–F3_Å": 1.76, "bonded": "Si to 1 Ni and 1 Si; F to 1 Si; F to 1 Ni"}, "after": {"eV_against_the_top_on_the_structures_mesh": -0.88, "parting_Si2–F3_Å": 3.34, "bonded": "Si to 1 Ni; F to 1 Si"}}, "at_the_top": {"bonds_to_the_slab_Å": {"Si2–Ni(s)": [2.31], "Si2–Si(s)": [2.88], "F3–Si(s)": [2.06], "F5–Ni(s)": [2.21]}, "own_bonds_Å": {"F1–Si2": 1.6, "Si2–F3": 1.76, "Si2–F4": 1.6, "Si2–F5": 1.68}, "bader_charge_e": -0.47, "bader_charges_e": {"F1": -0.84, "Si2": 2.89, "F3": -0.87, "F4": -0.84, "F5": -0.81}, "work_function_eV": {"clean": 4.95, "with_it": 5.74}, "d_band_centre_of_the_bonded_atoms_when_clean_eV": -1.34, "largest_move_of_a_slab_atom_Å": 0.11, "wavenumbers_cm-1": "58i 22 44 73 78 126 218 296 314 366 403 472 683 807 917", "structure_Å": "F1 0.00 0.00 2.91; Si2 -0.78 1.11 2.07; F3 -1.91 -0.08 1.40; F4 -1.92 1.83 2.92; F5 0.38 2.32 2.19; Si(s) -1.53 0.32 -0.59; Ni(s) -0.01 1.93 0.05"}}, "notes": ["SiF4* is taken as it lands from the gas, with no full bond from its Si to the slab. A form with one may be much lower, and may be the one in which it lands on another face.", "In RPBE the reactant lies above the free molecule at this structure, so that method's rates here mean little."], "run_times": ["a search for a fragment's poses with the learned potential PET-MAD (77 atoms): 934 s on 16 vCPUs (Intel Xeon).", "a search for a step's saddles with the learned potential PET-MAD (77 atoms): 1,771 s on 16 vCPUs (AMD EPYC).", "rev-vdW-DF2 search for a saddle and its ends in our DFT code, with the learned potential PET-MAD choosing the steps, 2 runs (77 atoms): 442 to 693 s each on 16 vCPUs (AMD EPYC).", "rev-vdW-DF2 relaxation of a slab in our DFT code (72 atoms): 23 s on 16 vCPUs (AMD EPYC).", "rev-vdW-DF2 single point on a slab in our DFT code, with a search for lower electronic states, 3 runs (72 to 77 atoms): 17 to 528 s each on 16 vCPUs (AMD EPYC, Intel Xeon).", "r²SCAN+rVV10 single point on a slab in our DFT code, with a search for lower electronic states, 2 runs (72 to 77 atoms): 100 to 127 s each on 16 vCPUs (AMD EPYC).", "optB88-vdW single point on a slab in our DFT code, with a search for lower electronic states, 2 runs (72 to 77 atoms): 37 to 42 s each on 16 vCPUs (AMD EPYC).", "RPBE single point on a slab in our DFT code, with a search for lower electronic states, 2 runs (72 to 77 atoms): 30 to 56 s each on 16 vCPUs (AMD EPYC, Intel Xeon).", "searches for saddles and their ends with a learned potential, and not DFT (77 atoms): 11 s on one shared H100.", "rev-vdW-DF2 force constants of an adsorbate by finite differences in our DFT code (77 atoms): 354 s on 16 vCPUs (AMD EPYC)."]}